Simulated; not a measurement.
{"reaction": "[Mn(OH)₂(H₂O)₄]⁺ + H⁺ + e⁻ ⇌ [Mn(OH)(H₂O)₅]⁺", "what": "Reduction of Mn(III) with only water's ligands, at a net charge of +1, to Mn(II), with a proton for each electron", "about": "An equilibrium in water at 25 °C and infinite dilution, of the sort that decides what wet etches, cleans and polishes dissolve and keep in solution. A complex here has one central atom, and is given in its lowest form found, with whatever number of bound waters that has. Ions and ligands are crossed to fill series, so many of these species would really precipitate, polymerise or react further, or form too slowly to be seen, and none of that is considered.", "series": ["Reduction of M(III) with only water's ligands, at a net charge of +1, to M(II), with a proton for each electron", "Reduction of Mn(III) with only water's ligands, at a net charge of q, to Mn(II), with a proton for each electron"], "method": {"solvent": "There are two models of the water, both inside a continuum. The fuller one gives each solute 12 explicit outer waters, beyond any that are bound to its centre. The other has no outer waters. The continuum has no hydrogen bonds, and hydrates small or highly charged ions too weakly, so without outer waters a reaction that neutralises charge is often too favourable by many powers of ten.", "structures": "The learned potential OrbMol-v2, with a cheap continuum and corrections from DFT, searched the number of bound waters, the donors, the protons' places, the shape and the conformation. The lowest forms were then relaxed in B3LYP-D4 by PySCF, in C-PCM water with SMD's radii, with def2-SVP on H to F, def2-TZVP on heavier atoms (less the main groups' f functions), and diffuse functions on N, chalcogens and halogens. They were ranked by their free energy in ωB97M-V, the main method, less 8 kJ/mol for each bound water, which is our estimate of its gain from outer waters. The lowest was given outer waters, as were any close second and any likely form with one or two more bound waters, which may last only among outer ones. The lowest of those was then taken, by that method and the potential's vibrations, or by DFT's own where those were in doubt. It's used in every method. The model with no outer waters uses the form from which that cluster was begun, which needn't be its own lowest. Except under its clusters, a species is described below as it is with no outer waters.", "outer_waters": "The learned potential searched about 250 arrangements of the outer waters on that form, and B3LYP-D4 relaxed the whole of the likeliest cluster in which the solute keeps its protons and ligands. Its vibrations are from one-sided differences of DFT's forces, less the potential's estimate of their anharmonic error. A solute X has the chemical potential of X(H₂O)₁₂, less that of (H₂O)₁₂ at a twelfth of the liquid's concentration. One minimum so stands for the liquid's many arrangements. Bound waters may come off as it relaxes, which leaves more than 12 outer ones, and those further ones are subtracted at water's own chemical potential. The solute's conformation isn't searched again among the waters, so it may keep an inner hydrogen bond that they would really open. A free ligand, or an ion with only water's ligands, usually has the mean of two or three independent searches. Any CCSD(T) value with outer waters is ωB97M-V's, plus what CCSD(T) changes in the reaction without them, in which each proton is for this counted as H₃O⁺ less H₂O. There is none if a species has another form among the waters.", "free_energies": "All methods share the terms for nuclear motion: a rigid rotor with B3LYP-D4's unscaled harmonic vibrations, from differences of its forces, with Grimme's free-rotor entropy for modes under about 100 cm⁻¹. Small imaginary wavenumbers, which waters' nearly free turns often give, count as real. The terms include the spin's multiplicity and the symmetry number, which for a complex and its clusters is that of its donors on the nearest ideal polyhedron, halved if it's chiral and its ligand isn't. A linear complex has the whole molecule's, if that is larger. Other forms, conformers and orbital degeneracy aren't counted. Solutes are at 1 mol/L, and water is the pure liquid.", "energies": "Final energies are single points by PySCF, in the def2-TZVPD basis with density fitting, in SMD's continuum of water at 25 °C, with SMD18's radii for Br and I and at least 2 Å for each metal. Elements past Kr have def2's scalar-relativistic core potentials, and there is no other relativity, no spin–orbit coupling and no counterpoise correction. The second continuum is C-PCM, with 1.2 times the van der Waals radii (1.32 Å for H, and at least 2.4 Å for metals) and no surface tensions. The values in a vacuum are on the same structures. There most ions with two or more negative charges don't bind their last electrons, which only the basis holds in. Open shells are unrestricted. Several fillings of the centre's open shell were tried where its levels lie close.", "water": "With outer waters, a water molecule's chemical potential is the step from (H₂O)₁₂ to (H₂O)₁₃, by the means of about 16 searches of each. Without them, it's that of one molecule in the continuum, at 55.34 mol/L.", "electrons": "The electron is at the standard hydrogen electrode, with H₂ gas at 1 bar calculated in the same method.", "properties": "Charges, spins and Wiberg's bond orders are of ωB97M-V's orbitals in SMD, in intrinsic atomic orbitals that are built on the free atoms' Hartree–Fock orbitals. The frontier levels are that calculation's too, where the lowest empty one is often a diffuse state, and the dipole is about the centre of mass.", "tests": "Of 464 species that were searched again with twice the starts, 13 came out over 14 kJ/mol lower with outer waters, which is 2.5 powers of ten in a constant, and 13 as much higher. The largest fall was 25 kJ/mol. Of 925 searches of outer waters on ions that had several, 1 ended over 25 kJ/mol above their middle one, or the lower of two. Such a stray is left out, but wouldn't be noticed in a complex with a ligand, which nearly always has only one. In 189 reactions with no outer waters, ωB97M-V/def2-QZVPPD was 2.9 kJ/mol from the main method on average (4.2% of their free energies' mean size). In 189 reactions with no outer waters, ωB97M-V by Psi4 was 0.9 kJ/mol from the main method on average (1.3% of their free energies' mean size).", "runs": "The runs below include those on rival forms, whose warnings needn't apply to the forms that are used."}, "results": [{"model": "with 12 outer waters", "equation": "[Mn(OH)₂(H₂O)₄]⁺ + H⁺ + e⁻ ⇌ [Mn(OH)(H₂O)₅]⁺", "known_error": "Against 76 potentials that were measured, or follow from measured constants, ωB97M-V's values with 12 outer waters were 0.20 V off on average (34% of their mean size), with a mean error of +0.12. The other methods' average misses were: PBE0-D3(BJ) 0.19, r²SCAN-D4 0.31, CCSD(T) 0.08 (on 12). Between like-charged cases that differ only in the ion or the ligand, the 104 changes were off by 35% of their measured mean size, and 96% of the 83 of 0.2 V or more had the right sign. Within one oxidation state, the 46 changes were off by 14% of their measured mean size, and 100% of the 35 of 0.2 V or more had the right sign. The check of ωB97M-V, whose marks were 0.3 V, 50% and 85%, was passed. For the 6 with this case's charges, the mean error was +0.16, with a standard deviation of 0.28. For the 7 with this ion, the mean error was +0.19, with a standard deviation of 0.16. For the 47 with only water's ligands, the mean error was +0.14, with a standard deviation of 0.27.", "scatter": "Independent searches of one solute's outer waters scatter by about 6 kJ/mol, which here is a standard deviation of about 0.05 in the value.", "standard potential against the hydrogen electrode, in V": {"ωB97M-V": 1.19, "PBE0-D3(BJ)": 1.13, "r²SCAN-D4": 0.54}, "agreement": "The 3 methods agree in sign, and span 0.65, or 55% of ωB97M-V's value. They share the structures and the model of the water, whose errors aren't in that spread."}, {"model": "with no outer waters", "equation": "[Mn(OH)₂(H₂O)₄]⁺ + H⁺ + e⁻ ⇌ [Mn(OH)(H₂O)₅]⁺", "known_error": "Against 76 potentials that were measured, or follow from measured constants, ωB97M-V's values with no outer waters were 0.47 V off on average (83% of their mean size), with a mean error of +0.43. The other methods' average misses were: PBE0-D3(BJ) 0.36, r²SCAN-D4 0.27, LC-ωPBE-D3(BJ) 0.44, CCSD(T) 0.29 (on 12). Between like-charged cases that differ only in the ion or the ligand, the 104 changes were off by 29% of their measured mean size, and 99% of the 83 of 0.2 V or more had the right sign. Within one oxidation state, the 46 changes were off by 18% of their measured mean size, and 100% of the 35 of 0.2 V or more had the right sign. The check of ωB97M-V, whose marks were 0.3 V, 50% and 85%, was missed. For the 6 with this case's charges, the mean error was +0.26, with a standard deviation of 0.21. For the 7 with this ion, the mean error was +0.57, with a standard deviation of 0.27. For the 47 with only water's ligands, the mean error was +0.43, with a standard deviation of 0.37.", "standard potential against the hydrogen electrode, in V": {"ωB97M-V": 1.18, "PBE0-D3(BJ)": 1.07, "r²SCAN-D4": 0.5, "LC-ωPBE-D3(BJ)": 1.14}, "agreement": "The 4 methods agree in sign, and span 0.68, or 58% of ωB97M-V's value. They share the structures and the model of the water, whose errors aren't in that spread.", "in_another_continuum": {"ωB97M-V in C-PCM": 1.18}}], "change_per_unit_of_pH_V": -0.059, "free_energy's_parts_kJ_per_mol, with H₂ as the reductant": {"ωB97M-V energy in a vacuum": -106.9, "ωB97M-V SMD solvation": -12.9, "B3LYP-D4 nuclear motion, with spin and symmetry": 6.3, "total with no outer waters": -113.5, "ωB97M-V change to the model with outer waters": -1.4, "total with 12 outer waters": -114.9}, "species": [{"species": "[Mn(OH)₂(H₂O)₄]⁺", "spin": "quintet", "spins_tried": ["quintet"], "ωB97M-V_⟨S²⟩": 6.037, "coordination_number": 6, "shape": "octahedral", "opposite_each_other": ["H₂O and H₂O", "H₂O and H₂O", "OH and OH"], "bonds_to_the_centre": [{"donor": "OH", "B3LYP-D4_lengths_Å": [1.849, 1.849], "ωB97M-V_bond_orders": [0.59, 0.59]}, {"donor": "H₂O", "B3LYP-D4_lengths_Å": [2.139, 2.144, 2.154, 2.171], "ωB97M-V_bond_orders": [0.21, 0.21, 0.2, 0.19]}], "ωB97M-V_charges_e": {"Mn": 1.69, "OH, on average": -0.58, "H₂O, on average": 0.12}, "ωB97M-V_spin_on_the_centre": 3.85, "most_positive_proton": {"on": "O", "ωB97M-V_charge_e": 0.437, "B3LYP-D4_bond_length_Å": 0.972}, "ωB97M-V_levels_eV": {"highest filled": -10.356, "lowest empty": -0.644}, "ωB97M-V_dipole_D": 4.87, "ωB97M-V_SMD_solvation_energy_kJ_per_mol": -346.1, "B3LYP-D4_zero_point_energy_kJ_per_mol": 323.5, "symmetry_number": 8, "searched": {"relaxations by the learned potential": 264, "constitutions ranked by DFT": 10, "forms that DFT began to relax": 7}, "other_forms": [{"form": "[Mn(OH)₂(H₂O)₃]⁺", "spin": "quintet", "shape": "square pyramidal", "donors": {"H₂O": 3, "OH": 2}, "free_energy_above_it_with_no_outer_waters_kJ_per_mol": {"ωB97M-V": 8.3, "PBE0-D3(BJ)": 2.4, "r²SCAN-D4": 5.8, "LC-ωPBE-D3(BJ)": -0.7}}], "B3LYP-D4_harmonic_wavenumbers_cm⁻¹": "59i 80 97 100 106 127 138 147 156 162 164 177 194 200 222 234 316 325 330 392 403 413 450 559 563 577 580 584 623 745 771 1562 1564 1568 1578 3740 3742 3742 3745 3786 3789 3816 3821 3821 3822", "B3LYP-D4_atoms_Å": "Mn 0.000 0.000 0.000; O 0.765 -1.601 -0.520; O 0.772 -0.390 1.973; O -0.701 1.566 0.689; O 1.776 1.055 -0.556; O -0.740 0.384 -2.004; O -1.862 -1.003 0.350; H 0.839 -1.691 -1.483; H 0.968 -1.321 2.170; H 0.220 -0.070 2.706; H -1.405 1.947 0.140; H 1.650 1.992 -0.779; H 2.295 0.670 -1.282; H -1.690 0.209 -2.111; H -0.609 1.298 -2.309; H -2.395 -0.645 1.079; H -1.794 -1.959 0.508", "its_clusters_with_outer_waters": [{"hydrogen_bonds_given_to_the_outer_waters": 9, "hydrogen_bonds_taken_from_them": 6, "ωB97M-V_charge_on_them_e": 0.21, "B3LYP-D4_bonds_to_the_centre_Å": {"OH": [1.87, 1.887], "H₂O": [2.09, 2.131, 2.173, 2.182]}, "ωB97M-V_chemical_potential_less_that_with_no_outer_waters_kJ_per_mol": -25.0}, {"hydrogen_bonds_given_to_the_outer_waters": 10, "hydrogen_bonds_taken_from_them": 5, "ωB97M-V_charge_on_them_e": 0.28, "B3LYP-D4_bonds_to_the_centre_Å": {"OH": [1.861, 1.876], "H₂O": [2.106, 2.153, 2.164, 2.194]}, "ωB97M-V_chemical_potential_less_that_with_no_outer_waters_kJ_per_mol": -19.3}, {"hydrogen_bonds_given_to_the_outer_waters": 9, "hydrogen_bonds_taken_from_them": 4, "ωB97M-V_charge_on_them_e": 0.31, "B3LYP-D4_bonds_to_the_centre_Å": {"OH": [1.861, 1.885], "H₂O": [2.069, 2.071, 2.174, 2.251]}, "ωB97M-V_chemical_potential_less_that_with_no_outer_waters_kJ_per_mol": -29.4}], "the_first_cluster's_B3LYP-D4_atoms_Å": "Mn 0.000 0.000 0.000; O 0.898 -1.509 -0.690; O 0.514 -0.579 2.040; O -0.890 1.476 0.725; O 1.791 1.069 -0.139; O -0.466 0.653 -2.020; O -1.782 -1.166 0.088; H 0.336 -1.998 -1.312; H 0.796 -1.521 2.072; H -0.223 -0.467 2.715; H -1.033 2.172 0.051; H 1.753 2.062 -0.180; H 2.385 0.736 -0.853; H -1.276 0.198 -2.361; H -0.650 1.622 -2.022; H -2.453 -0.714 0.656; H -1.668 -2.091 0.459; O 2.471 1.082 3.110; H 1.865 0.416 2.709; H 3.226 1.125 2.503; O 3.103 -0.520 -1.914; H 2.932 -0.363 -2.854; H 2.318 -1.032 -1.588; O 1.516 3.740 -0.019; H 1.242 3.717 0.925; H 2.297 4.342 -0.079; O 1.224 -3.143 1.391; H 1.266 -2.651 0.526; H 2.040 -3.658 1.472; O -3.138 0.498 1.736; H -2.401 1.065 1.375; H -3.966 0.979 1.591; O -0.755 2.267 4.843; H -1.524 2.832 5.012; H -0.335 2.637 4.027; O -2.596 -0.951 -2.566; H -3.472 -0.545 -2.644; H -2.494 -1.163 -1.611; O -0.746 3.303 -1.454; H 0.083 3.649 -1.042; H -1.248 4.069 -1.768; O -1.430 -0.210 3.815; H -1.220 0.654 4.246; H -2.184 -0.003 3.222; O 0.525 2.971 2.502; H 1.299 2.404 2.728; H -0.016 2.395 1.899; O 3.686 5.395 -0.288; H 4.510 5.002 0.043; H 3.597 6.223 0.211; O -1.445 -3.625 1.055; H -1.907 -3.747 1.899; H -0.485 -3.624 1.281"}, {"species": "[Mn(OH)(H₂O)₅]⁺", "spin": "sextet", "spins_tried": ["sextet"], "ωB97M-V_⟨S²⟩": 8.752, "coordination_number": 6, "shape": "octahedral", "opposite_each_other": ["H₂O and H₂O", "H₂O and H₂O", "H₂O and OH"], "bonds_to_the_centre": [{"donor": "OH", "B3LYP-D4_lengths_Å": [2.012], "ωB97M-V_bond_orders": [0.33]}, {"donor": "H₂O", "B3LYP-D4_lengths_Å": [2.268, 2.273, 2.274, 2.275, 2.275], "ωB97M-V_bond_orders": [0.13, 0.13, 0.13, 0.13, 0.12]}], "ωB97M-V_charges_e": {"Mn": 1.44, "H₂O, on average": 0.07, "OH": -0.8}, "ωB97M-V_spin_on_the_centre": 4.79, "most_positive_proton": {"on": "O", "ωB97M-V_charge_e": 0.43, "B3LYP-D4_bond_length_Å": 0.971}, "ωB97M-V_levels_eV": {"highest filled": -8.683, "lowest empty": 0.419}, "ωB97M-V_dipole_D": 7.9, "ωB97M-V_SMD_solvation_energy_kJ_per_mol": -358.9, "B3LYP-D4_zero_point_energy_kJ_per_mol": 341.2, "symmetry_number": 4, "searched": {"relaxations by the learned potential": 264, "constitutions ranked by DFT": 10, "forms that DFT began to relax": 6}, "other_forms": [{"form": "[Mn(OH)(H₂O)₄]⁺", "spin": "sextet", "shape": "trigonal bipyramidal", "donors": {"OH": 1, "H₂O": 4}, "free_energy_above_it_with_no_outer_waters_kJ_per_mol": {"ωB97M-V": 6.7, "PBE0-D3(BJ)": 2.5, "r²SCAN-D4": 6.9, "LC-ωPBE-D3(BJ)": 1.0}}, {"form": "[Mn(OH)(H₂O)₃]⁺", "spin": "sextet", "shape": "tetrahedral", "donors": {"OH": 1, "H₂O": 3}, "free_energy_above_it_with_no_outer_waters_kJ_per_mol": {"ωB97M-V": 22.2, "PBE0-D3(BJ)": 13.4, "r²SCAN-D4": 22.7, "LC-ωPBE-D3(BJ)": 10.2}}], "B3LYP-D4_harmonic_wavenumbers_cm⁻¹": "29 54 60 67 73 82 98 99 103 110 111 115 119 121 134 199 204 256 261 285 302 311 318 329 333 435 438 447 453 467 473 512 1570 1573 1575 1577 1580 3756 3756 3758 3758 3760 3822 3833 3833 3834 3834 3835", "B3LYP-D4_atoms_Å": "Mn 0.000 0.000 0.000; O -0.579 1.271 -1.795; O -0.295 -1.862 -0.704; O 2.128 0.251 -0.759; O -2.105 0.353 0.786; O 0.654 -0.774 2.029; O 0.449 1.996 0.995; H -0.682 -1.924 -1.588; H 2.604 -0.574 -0.944; H -1.480 1.133 -2.132; H 0.798 -1.733 2.066; H 0.147 2.776 0.503; H -2.455 1.253 0.691; H -0.002 1.172 -2.570; H 1.457 -0.382 2.408; H 0.103 2.114 1.894; H 2.728 0.773 -0.203; H -2.788 -0.228 0.414", "its_clusters_with_outer_waters": [{"hydrogen_bonds_given_to_the_outer_waters": 10, "hydrogen_bonds_taken_from_them": 4, "ωB97M-V_charge_on_them_e": 0.28, "B3LYP-D4_bonds_to_the_centre_Å": {"OH": [2.121], "H₂O": [2.223, 2.234, 2.257, 2.266, 2.28]}, "ωB97M-V_chemical_potential_less_that_with_no_outer_waters_kJ_per_mol": -34.8}, {"hydrogen_bonds_given_to_the_outer_waters": 10, "hydrogen_bonds_taken_from_them": 5, "ωB97M-V_charge_on_them_e": 0.21, "B3LYP-D4_bonds_to_the_centre_Å": {"OH": [2.11], "H₂O": [2.232, 2.239, 2.26, 2.281, 2.282]}, "ωB97M-V_chemical_potential_less_that_with_no_outer_waters_kJ_per_mol": -21.5}, {"hydrogen_bonds_given_to_the_outer_waters": 11, "hydrogen_bonds_taken_from_them": 5, "ωB97M-V_charge_on_them_e": 0.24, "B3LYP-D4_bonds_to_the_centre_Å": {"OH": [2.111], "H₂O": [2.219, 2.263, 2.264, 2.265, 2.296]}, "ωB97M-V_chemical_potential_less_that_with_no_outer_waters_kJ_per_mol": -21.6}], "the_first_cluster's_B3LYP-D4_atoms_Å": "Mn 0.000 0.000 0.000; O -0.824 0.712 -1.977; O 0.135 -1.991 -0.717; O 2.074 0.540 -0.734; O -2.128 -0.037 0.680; O 0.899 -0.708 1.906; O -0.014 2.129 0.816; H -0.278 -2.061 -1.590; H 2.583 -0.297 -0.805; H -1.542 0.095 -2.277; H 0.363 -1.349 2.428; H -0.595 2.676 0.233; H -2.242 -0.070 1.659; H -0.149 0.715 -2.708; H 1.271 -0.062 2.550; H -0.382 2.172 1.738; H 2.546 1.127 -0.107; H -2.652 -0.796 0.333; O -2.701 -1.094 -2.733; H -3.018 -1.549 -1.918; H -3.498 -0.740 -3.155; O 2.672 -2.086 -1.222; H 1.681 -2.163 -0.992; H 3.125 -2.830 -0.800; O 1.953 1.248 3.547; H 2.388 1.764 2.826; H 2.633 1.076 4.215; O -3.377 -2.269 -0.333; H -2.722 -2.904 0.058; H -4.256 -2.563 -0.052; O -2.247 -0.253 3.417; H -3.087 -0.368 3.887; H -1.782 -1.125 3.456; O 1.025 0.743 -3.945; H 0.621 0.735 -4.826; H 1.625 -0.046 -3.928; O 2.643 2.469 1.204; H 3.040 3.341 1.064; H 1.676 2.569 1.021; O -0.723 2.072 3.426; H -1.260 1.253 3.511; H 0.188 1.804 3.672; O -1.500 3.247 -1.184; H -1.375 2.353 -1.589; H -2.452 3.318 -1.015; O -1.268 -3.575 0.722; H -1.047 -4.497 0.523; H -0.653 -2.988 0.136; O -0.775 -2.511 3.134; H -0.471 -3.152 3.794; H -0.980 -3.025 2.306; O 2.673 -1.442 -3.862; H 3.576 -1.210 -4.129; H 2.749 -1.730 -2.917"}], "run_times": ["a search by a learned potential (OrbMol-v2, with a cheap continuum), with single points by B3LYP-D4 in C-PCM water in PySCF, 3 runs (3 to 21 atoms): 18 to 217 s each on 8 vCPUs (AMD EPYC).", "relaxation of the likeliest forms by B3LYP-D4 in C-PCM water, in PySCF, 3 runs (14 to 21 atoms): 83 to 766 s each on 8 vCPUs (AMD EPYC, Intel Xeon).", "a search by a learned potential (OrbMol-v2, with a cheap continuum), with single points and forces by B3LYP-D4 in C-PCM water in PySCF, 2 runs (20 to 21 atoms): 189 to 221 s each on 8 vCPUs (AMD EPYC, Intel Xeon).", "relaxation of the likeliest forms by B3LYP-D4 in C-PCM water, in PySCF (3 atoms): 17 s on 4 vCPUs (AMD EPYC).", "vibrations by B3LYP-D4 in C-PCM water, in PySCF, 3 runs (2 to 12 atoms): 5 to 322 s each on 4 vCPUs (AMD EPYC, Intel Xeon).", "def2-TZVPD single points in PySCF, in four functionals in SMD water, and in ωB97M-V also in C-PCM and a vacuum, 11 runs (2 to 18 atoms): 5 to 533 s each on 4 vCPUs (AMD EPYC, Intel Xeon).", "vibrations by B3LYP-D4 in C-PCM water, in PySCF, 4 runs (14 to 18 atoms): 153 to 291 s each on 16 vCPUs (AMD EPYC, Intel Xeon).", "a search of outer waters by a learned potential (OrbMol-v2, with a cheap continuum), 6 runs (53 to 54 atoms): 462 to 1,096 s each on 32 vCPUs (AMD EPYC, Intel Xeon).", "relaxation with outer waters by B3LYP-D4 in C-PCM water, in PySCF, 6 runs (53 to 54 atoms): 861 to 1,517 s each on 16 vCPUs (AMD EPYC, Intel Xeon).", "vibrations with outer waters by B3LYP-D4 in C-PCM water, in PySCF, 18 runs (53 to 54 atoms): 1,459 to 2,578 s each on 32 vCPUs (AMD EPYC, Intel Xeon).", "def2-TZVPD single points in PySCF, in three functionals in SMD water, 6 runs (53 to 54 atoms): 1,137 to 1,558 s each on 16 vCPUs (AMD EPYC, Intel Xeon).", "relaxation by B3LYP-D4 in C-PCM water, in PySCF (2 atoms): 17 s on 4 vCPUs (AMD EPYC)."]}